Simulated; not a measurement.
{"formula": "CdGaPS", "space_group": "R3m", "property": "Bader charges", "method": {"name": "r²SCAN, with Bader's analysis of the density", "program": "our DFT code", "known_error": "In our tests on over 100 crystals, our DFT code's and VASP's mean charges of an element differed by 0.01 e in the median, and by about 0.3 e at most, in perchlorates, where our DFT code's match a calculation with all the electrons."}, "notes": ["A Bader charge is not an oxidation state: in a salt it's usually smaller, and in an alloy it also counts how the atoms share the space.", "Our own script averages the atoms' charges, and gives any maximum of the density on a bond between two like atoms of a non-metal or metalloid to those atoms.", "The remaining notes are on the crystal's structure and ground state.", "The gap in r²SCAN is typically 20 to 30% too narrow, by our tests."], "values": {"mean_charges_e": {"Cd": 0.82, "Ga": 1.01, "P": -0.89, "S": -0.95}, "mean_basin_volumes_Å3": {"Cd": 20.4, "Ga": 14.9, "P": 27.8, "S": 26.9}}, "structure": {"cell": {"a": 3.949, "c": 19.997}, "sites": [["Cd", "3a", 0, 0, 0], ["Ga", "3a", 0, 0, 0.4949], ["P", "3a", 0, 0, 0.1261], ["S", "3a", 0, 0, 0.6112]], "relaxed_in": "r²SCAN", "starting_structure": "a calculated one, made by putting other elements into a structure from the Materials Project or the Crystallography Open Database and relaxing it with the learned potential PET-OMat"}, "ground_state": {"method": "r²SCAN", "program": "our DFT code", "energy_above_hull_meV_per_atom": 39, "magnetic_order": "none"}, "run_times": {"this_property": ["Our DFT code, r²SCAN single point with Bader charges (4 atoms, 500 k-points): 5 s on 4 vCPUs (AMD EPYC)."]}}